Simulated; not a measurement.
{"fragment": "Hf(HCl)NCl2", "formula": "HfHNCl3", "face": "HfN(100)", "about": "Part of a network of reactions for the thermal atomic layer deposition of HfN on itself. The slab was cut from the crystal at rev-vdW-DF2's lattice (a = 4.529 Å), and is 6.9 Å thick, with its lowest 50% of atoms held and Hf and N outermost. In rev-vdW-DF2 it had the lowest surface energy of 6 endings with the film's own formula, of 6 low-index faces that aren't polar, each in its smallest cell. In rev-vdW-DF2's tests of this slab with Cl, CO and an adatom, a finer k-mesh than the energies' moved an energy of adsorption by up to 0.02 eV (1.1%), a wider cell (where the site was the same) by 0.01 eV (0.6%), and more held layers by 0.07 eV (3.0%), where the percentages are of those energies' mean size. Its low work function can bring the program's warning of density in the vacuum, but 7.5 Å more vacuum moved the energies of NH₃, NH₂ and Br by at most 0.001 eV (0.1% of their binding). Vibrations are taken on a rigid slab, so by the reduced mass the stretch of a bond to one of its N, other than H's, can be a quarter or more too low.", "method": "Plane-wave PAW DFT. rev-vdW-DF2 made the structures and vibrations, from starts that learned potentials proposed, and r²SCAN+rVV10, optB88-vdW and RPBE are single points on those structures. optB88-vdW is close kin to rev-vdW-DF2, so their agreement shows little, and RPBE has no dispersion, so it binds large fragments too weakly. A star marks what is adsorbed. Each fragment is alone in its cell on a clean face, where a film that grows is crowded and rough. Energies are electronic, with no zero-point energy unless they say so. The slab is Hf40N40, with its lowest 40 atoms held, in a cell of 1.03 nm² by 25 Å, with a dipole correction. Its k-mesh is 2×2 shifted for structures and 3×3 for energies, which are extrapolated from a Gaussian smearing of 0.2 eV. Each energy had a search for lower electronic states. rev-vdW-DF2's also tested for a magnet, and the other methods have spin only where it found one. Free molecules and solids were relaxed in rev-vdW-DF2 too, in cells and meshes of their own, and each method has one cutoff for them and the slab. Atoms count as bonded within 1.22 times the sum of their covalent radii plus 0.1 Å, and hollows of different stacking aren't told apart. Wavenumbers are with the slab held still, so by the reduced mass the stretch of a bond to one of its atoms is too low, by up to about half where that atom is much the lighter.", "search": "The learned potential PET-MAD relaxed 112 starts, which were made by docking it at random sites. It then tried 96 changes to the lowest. Another learned potential relaxed 144 more starts. DFT relaxed 2 of the proposed structures.", "known_errors": ["Against 9 binding energies of H, O and small molecules on Ru, Rh and Ir, derived from measurements, the mean absolute error was 0.33 eV (29% of the mean size) in rev-vdW-DF2, 0.49 (43%) in r²SCAN+rVV10, 0.33 (29%) in optB88-vdW and 0.29 (25%) in RPBE. In rev-vdW-DF2, all of them were too strong. RPBE's error is mostly that of NH₃ and two alkanes, which it binds too weakly or not at all. In rev-vdW-DF2, 7 differences between them of over 0.2 eV (0.61 on average) were 25% off, and 100% had the right sign. So rev-vdW-DF2 missed our pass mark (0.2 eV and 25%, with differences under 50% off and 85% right in sign). Trends between faces are barely tested. No measured case had a halogen, a precursor or a large ligand, or was on Mo or a compound.", "In all 26 whole reactions that were checked against tabulated enthalpies (of metal halides, carbonyls and RuO₄), all four methods put the way from the gaseous precursor to the film too far uphill, by a mean 1.6 to 1.9 eV a molecule (47% to 57% of the mean size). Their spread doesn't show this error, and how it's shared among the steps is unknown.", "A random 75 early fragments were searched again, about three times as hard and from another seed. In rev-vdW-DF2 that found a state over 0.1 eV lower (3% of a mean formation energy) in 6 of them, by at most 0.8 eV. The larger ones among them had had about 50 to 65 starts on PET-MAD, where later ones have 112."], "first_starts_that_became_something_else_on_PET-MAD": {"HfNCl3* + H*": 47, "Hf(NH)Cl3*": 21, "HfNCl2* + Cl* + H*": 4, "HfHNCl3*": 3, "others": 2}, "formation_energy_eV": {"reaction": "Hf(solid) + 3 HCl(g) + NH3(g) → Hf(HCl)NCl2* + 2.5 H2(g)", "rev-vdW-DF2": -5.91, "r²SCAN+rVV10": -6.61, "optB88-vdW": -6.37, "RPBE": -4.25, "range": "2.36 eV, 41% of their mean size (0.70 eV without RPBE)", "signs": "agree"}, "in_rev-vdW-DF2": {"bonded": "Hf to 4 Hf and 1 N; Cl to 1 Hf (×3); N to 1 Hf", "bonds_to_the_slab_Å": {"Hf1–N(s)": [2.12], "Hf1–Hf(s)": [2.98, 3.24, 3.3, 3.48], "Cl2–Hf(s)": [2.92], "Cl4–Hf(s)": [2.75], "Cl5–Hf(s)": [2.68], "N6–Hf(s)": [2.01]}, "own_bonds_Å": {"Hf1–Cl2": 3.14, "Cl2–H3": 1.36, "Hf1–Cl4": 2.55, "Hf1–Cl5": 2.49, "Hf1–N6": 1.86}, "bader_charge_e": -0.96, "bader_charges_e": {"Hf1": 1.92, "Cl2": -0.43, "H3": 0.34, "Cl4": -0.69, "Cl5": -0.72, "N6": -1.39}, "work_function_eV": {"clean": 2.87, "with_it": 3.33}, "d_band_centre_of_the_bonded_atoms_when_clean_eV": 1.44, "largest_move_of_a_slab_atom_Å": 0.31, "wavenumbers_cm-1": "57 70 77 88 102 111 145 147 164 171 240 263 283 496 583 592 786 2082", "poses_and_their_eV_above_it_on_the_structures_mesh": [["Hf to 4 Hf and 1 N; Cl to 1 Hf (×3); N to 1 Hf", 0.0], ["Hf to 4 Hf and 1 N; Cl to 1 Hf (×2); N to 1 Hf", 0.06]], "structure_Å": "Hf1 0.00 0.00 2.22; Cl2 2.93 -0.98 2.75; H3 2.75 0.36 2.81; Cl4 1.53 1.99 2.67; Cl5 -0.72 -2.35 2.62; N6 -1.64 0.87 2.14; Hf(s) -0.79 -2.18 -0.05; Hf(s) 1.29 2.00 -0.06; Hf(s) -1.90 0.99 0.15; Hf(s) 2.34 -1.12 -0.10; N(s) 0.23 -0.08 0.11"}, "run_times": ["a search for a fragment's poses with the learned potential PET-MAD (86 atoms): 636 s on 16 vCPUs (AMD EPYC).", "relaxations with a learned potential, and not DFT (86 atoms): 29 s on one shared H100.", "rev-vdW-DF2 relaxation of a slab, 3 runs (80 to 86 atoms): 41 to 968 s each on 16 vCPUs (AMD EPYC, Intel Xeon).", "rev-vdW-DF2 single point on a slab, with a search for lower electronic states, 4 runs (80 to 86 atoms): 50 to 849 s each on 16 vCPUs (AMD EPYC, Intel Xeon).", "r²SCAN+rVV10 single point on a slab, with a search for lower electronic states, 2 runs (80 to 86 atoms): 185 to 366 s each on 16 vCPUs (AMD EPYC, Intel Xeon).", "optB88-vdW single point on a slab, with a search for lower electronic states, 2 runs (80 to 86 atoms): 68 to 143 s each on 16 vCPUs (AMD EPYC, Intel Xeon).", "RPBE single point on a slab, with a search for lower electronic states, 2 runs (80 to 86 atoms): 60 to 129 s each on 16 vCPUs (AMD EPYC, Intel Xeon).", "rev-vdW-DF2 force constants of an adsorbate by finite differences in the DFT code (86 atoms): 963 s on 16 vCPUs (AMD EPYC)."]}